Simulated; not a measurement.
{"formula": "C26H24N6O8", "space_group": "P-1", "property": "refractive index and optical absorption", "method": {"name": "r²SCAN+rVV10 by independent particles, moved to HSE06's gap, without excitons, local fields, phonons or spin–orbit coupling", "program": "dft", "known_error": "In our tests on three crystals of molecules or rare-gas atoms the refractive index was 6 to 9% too high, partly because their relaxed cells are denser than the measured ones."}, "notes": ["Local fields, which are strong in a molecule or a molecular ion, would lower the index most along its bonds, and can halve the birefringence, though they hardly changed a carbonate's.", "The onsets rest on HSE06's gap, which is too narrow in such crystals, and leave out excitons, which lower a real edge and so take back much of that error, or reverse it. In our two tests, that gap lay 0.3 and 0.4 eV above the measured edge of absorption.", "Coordinates of k are in the reciprocal axes of the conventional cell.", "The remaining notes are on the crystal's structure and ground state.", "In a crystal of molecules, the gap in r²SCAN+rVV10 was typically 35 to 45% narrower than by G₀W₀ in our tests."], "caution": "The crystal's structure or ground state is in some doubt; see the notes after the results.", "values": {"refractive_index_at_long_wavelengths": 1.83, "electronic_permittivity": 3.34, "refractive_index_at_589_nm": 1.89, "refractive_index_at_589_nm_by_polarisation": {"perpendicular to the bc plane": 1.75, "at 23° from b": 1.87, "at 30° from c": 2.03}, "birefringence_at_long_wavelengths": 0.251, "birefringence_at_589_nm": 0.281, "abbe_number": 18, "onset_of_direct_absorption_at_1_per_μm_eV": 3.76, "onset_above_band_gap_eV": 0.45, "onset_of_direct_absorption_at_10_per_μm_eV": 4.0, "direct_absorption_at_589_nm_per_μm": 0, "efficiency_of_an_ideal_solar_cell_0.5_μm_thick_by_direct_absorption_percent": 0.7}, "structure": {"cell": {"a": 6.486, "b": 7.034, "c": 13.416, "alpha": 82.06, "beta": 87.32, "gamma": 66}, "sites": [["C", "2i", 0.0469, 0.149, 0.0726], ["C", "2i", 0.2171, 0.532, 0.2503], ["C", "2i", 0.2212, 0.1879, 0.3384], ["C", "2i", 0.2174, 0.0561, 0.4252], ["C", "2i", 0.2402, 0.3767, 0.3436], ["C", "2i", 0.2356, 0.1096, 0.5192], ["C", "2i", 0.2374, 0.8063, 0.8137], ["C", "2i", 0.2645, 0.4287, 0.4372], ["C", "2i", 0.262, 0.2949, 0.5229], ["C", "2i", 0.2778, 0.0715, 0.0341], ["C", "2i", 0.3307, 0.6541, 0.9103], ["C", "2i", 0.3247, 0.1465, 0.9376], ["C", "2i", 0.4548, 0.9251, 0.0962], ["H", "2i", 0.0932, 0.9152, 0.1972], ["H", "2i", 0.1316, 0.6134, 0.0431], ["H", "2i", 0.2046, 0.1483, 0.265], ["H", "2i", 0.2003, 0.9112, 0.4188], ["H", "2i", 0.1905, 0.2594, 0.8879], ["H", "2i", 0.2338, 0.0098, 0.5879], ["H", "2i", 0.228, 0.7237, 0.7519], ["H", "2i", 0.2806, 0.5734, 0.4429], ["H", "2i", 0.3339, 0.8995, 0.7897], ["H", "2i", 0.4171, 0.4926, 0.895], ["H", "2i", 0.4467, 0.6937, 0.9509], ["H", "2i", 0.423, 0.8644, 0.1713], ["O", "2i", 0.1815, 0.4835, 0.168], ["O", "2i", 0.2306, 0.7004, 0.2643], ["O", "2i", 0.2839, 0.237, 0.6966], ["O", "2i", 0.2961, 0.5248, 0.6213], ["N", "2i", 0.0089, 0.9383, 0.8431], ["N", "2i", 0.1255, 0.6832, 0.9694], ["N", "2i", 0.2828, 0.3562, 0.6203]], "relaxed_in": "r²SCAN+rVV10", "starting_structure": "a measured one from the Crystallography Open Database"}, "ground_state": {"method": "r²SCAN+rVV10", "program": "dft", "energy_above_hull_meV_per_atom": 292, "magnetic_order": "none"}, "notes_on_the_results": {"notes": ["Every transition is moved up by 1.07 eV, which makes the least direct gap 3.31 eV, as in HSE06. That is also its band gap.", "The transition across r²SCAN+rVV10's least direct gap, at the zone-boundary point k = (0.5, 0.5, 0), is forbidden or nearly so: its Kane energy 2|p|²/m is under 0.01 eV. The first transition at that point whose mean Kane energy is 1 eV or more lies 1.98 eV higher.", "Direct absorption that is under 1 per μm, but can still matter in a thick piece, begins at the least direct gap of 3.31 eV.", "Some polarisation reaches 1 per μm at 3.71 eV, and at 3.97 eV all of them do, a spread of 0.26 eV. The first polarisation lies nearly perpendicular to the ab plane and the last at 12° from a, 90° apart.", "Up to 10 eV, the mean ε₂, smoothed by 0.1 eV, has peaks of 4.2 at 5.0 eV, 4.1 at 5.9 eV and 1.7 at 8.8 eV.", "The remaining notes are on the crystal's structure and ground state.", "Its volume ends 8% smaller and its cell's a ends 7% shorter than in the measured structure from which it began. The calculation leaves out thermal and zero-point expansion."]}, "run_times": {"this_property": ["HSE06 single point with band energies (64 atoms, 18 k-points, bands at 6 k-points): 33 s on 32 vCPUs (AMD EPYC).", "r²SCAN+rVV10 single point with independent-particle optics (64 atoms, 32 k-points, 246 bands, k·p interpolation between the k-points): 37 s on 16 vCPUs (AMD EPYC).", "r²SCAN+rVV10 single point with independent-particle optics (64 atoms, 32 k-points, 1 k-point for the optics, 81 empty bands): 39 s on 16 vCPUs (AMD EPYC).", "Together these used 38 vCPU-minutes."]}}